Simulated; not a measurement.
{"formula": "Ag2S2O7", "space_group": "C2/m", "property": "Bader charges", "method": {"name": "r²SCAN, with Bader's analysis of the density", "program": "our DFT code", "known_error": "In our tests on over 100 crystals, our DFT code's and VASP's mean charges of an element differed by 0.01 e in the median, and by about 0.3 e at most, in perchlorates, where our DFT code's match a calculation with all the electrons."}, "notes": ["A Bader charge is not an oxidation state: in a salt it's usually smaller, and in an alloy it also counts how the atoms share the space.", "Our own script averages the atoms' charges, and gives any maximum of the density on a bond between two like atoms of a non-metal or metalloid to those atoms.", "The remaining notes are on the crystal's structure and ground state.", "r²SCAN puts Cu's and Ag's filled d levels too high, so such a compound's gap is typically 0.8 to 1.5 eV too narrow, and can close."], "caution": "The crystal's structure or ground state is in some doubt; see the notes after the results.", "values": {"mean_charges_e": {"Ag": 0.81, "S": 4.02, "O": -1.38}, "mean_basin_volumes_Å3": {"Ag": 20.0, "S": 3.7, "O": 15.1}}, "structure": {"cell": {"a": 7.019, "b": 9.334, "c": 4.738, "beta": 100.05}, "sites": [["Ag", "4g", 0, 0.3024, 0], ["S", "4i", 0.213, 0, 0.4194], ["O", "2c", 0, 0, 0.5], ["O", "4i", 0.3428, 0, 0.6938], ["O", "8j", 0.221, 0.1308, 0.256]], "relaxed_in": "r²SCAN", "starting_structure": "a calculated one from the Alexandria database"}, "ground_state": {"method": "r²SCAN", "program": "our DFT code", "energy_above_hull_meV_per_atom": 60, "magnetic_order": "none"}, "notes_on_the_results": {"notes": ["The remaining notes are on the crystal's structure and ground state.", "The crystal lies 60 meV per atom above another structure of this formula, one from the Materials Project in space group P-1."]}, "run_times": {"this_property": ["Our DFT code, r²SCAN single point with Bader charges (11 atoms, 256 k-points): 41 s on 4 vCPUs (Intel Xeon)."]}}